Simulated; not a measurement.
{"formula": "Ni7B3", "space_group": "P6_3mc", "property": "orbital make-up of the electronic states", "method": {"name": "r²SCAN, with Löwdin's projections of the states", "program": "our DFT code", "known_error": "In our tests on 61 crystals, our DFT code and VASP agreed within 0.05 eV on a centre and 1 point on a share nine times in ten, but another choice of orbitals often changes a share by 10 to 60% of itself, and typically moves a centre by 0.1 eV, or by 0.3 for an early metal's d and 0.7 for a metal's p."}, "notes": ["Our DFT code projects the states on free atoms' orbitals, made orthogonal by Löwdin's method, and our own script averages over energy, so counts and shares are approximate.", "A shell's centre is the mean energy of the middle 80% of its filled states, over all its element's atoms, and its marks are the means around their 10% and 90% points. Its count includes its share of the bonds, so a formally empty shell has one too.", "Energies are from the Fermi level, and states are counted down to −12 eV, or −17 for B 2p. A shell may have gaps between its marks, so its centre is a mean and needn't be a level. Weight in a distant band can pull a mark far out, and the centre too.", "Densities of states are of both spins, and are converged to about 5%, except beside narrow peaks and in dips. Those at the Fermi level are averaged over about 0.1 eV, so beside a steep edge they take in its tail.", "The rest of the states lies in shells that aren't named, such as most elements' outer s, or in no orbital, as between the atoms. Most metals' empty p shells aren't projected on, so their neighbours' counts and shares take in part of that weight."], "values": {"filled_shells": {"Ni 3d": {"electrons_per_atom": 8.8, "centre_eV": -2.28, "lower_mark_eV": -4.6, "upper_mark_eV": -0.7}, "B 2p": {"electrons_per_atom": 2.7, "centre_eV": -4.9, "lower_mark_eV": -7.4, "upper_mark_eV": -2.4}}, "states_at_the_fermi_level_per_eV_per_atom": 0.48, "mean_states_per_eV_per_atom_in_ranges_from_the_fermi_level": {"−1.5 to 0 eV": 1.43, "−0.3 to 0 eV": 0.5, "0 to 0.3 eV": 0.45, "0 to 1.5 eV": 0.33}, "shares_at_the_fermi_level_percent": {"Ni 3d": 77, "B 2p": 13, "the rest": 10}, "states_at_the_fermi_level_per_eV_per_atom_of_its_element": {"Ni 3d": 0.53, "B 2p": 0.21}}, "structure": {"cell": {"a": 6.914, "c": 4.32}, "sites": [["Ni", "2b", "1/3", "2/3", 0], ["Ni", "6c", 0.1238, 0.8762, 0.1956], ["Ni", "6c", 0.4561, 0.5439, 0.502], ["B", "6c", 0.189, 0.811, 0.7739]], "relaxed_in": "r²SCAN", "starting_structure": "a calculated one from the Open Quantum Materials Database"}, "ground_state": {"method": "r²SCAN", "program": "our DFT code", "energy_above_hull_meV_per_atom": 15, "magnetic_order": "none"}, "notes_on_the_results": {"notes": ["Within 1.5 eV of the Fermi level the density of states, per eV and atom and averaged over about 0.1 eV, is highest (2.46) at −0.80 eV. It stays above half of that from −1.93 to −0.53 eV, which reaches beyond those 1.5 eV. Within 1.5 eV of the Fermi level it is lowest (0.20) at +1.10 eV."]}, "run_times": {"this_property": ["Our DFT code, r²SCAN single point with density of states (20 atoms, 288 k-points, 1,815-point k-mesh for the density of states): 52 s on 16 vCPUs (AMD EPYC)."]}}